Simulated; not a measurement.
{"formula": "LaHfPd4Al2", "space_group": "P-6m2", "property": "plasma frequency and Fermi velocity", "method": {"name": "r²SCAN", "program": "The DFT code and BoltzTraP2 26.3.1", "known_error": "In our tests on 28 metals, its plasma frequencies missed the measured ones by 13% in the median and were mostly too high, most of all in the magnets Fe and FeSn, at 1.7 and 2.6 times the measured."}, "notes": ["BoltzTraP2 interpolated the bands from 288 irreducible k-points. The sums over the Fermi surface are at 300 K, without spin–orbit coupling. The plasma frequency is Drude's, unscreened. All electrons are taken to have one mean free path λ, which isn't calculated. Correlations that make electrons heavier are left out."], "structure": {"cell": {"a": 4.351, "c": 9.144}, "sites": [["La", "1a", 0, 0, 0], ["Hf", "1d", "1/3", "2/3", 0.5], ["Pd", "2g", 0, 0, 0.3477], ["Pd", "2h", "1/3", "2/3", 0.1961], ["Al", "2i", "2/3", "1/3", 0.2805]], "relaxed_in": "r²SCAN", "starting_structure": "a calculated one from the Open Quantum Materials Database"}, "values": {"plasma_frequency_eV": 4.17, "rms_fermi_velocity_1e5_m_per_s": 4.24, "resistivity_times_mean_free_path_1e-16_ohm_m2": 13.6, "lowest_plasma_frequency_eV": 2.49, "highest_plasma_frequency_eV": 4.79, "resistivity_times_mean_free_path_along_best_axis_1e-16_ohm_m2": 10.6, "resistivity_times_mean_free_path_along_worst_axis_1e-16_ohm_m2": 30.7}, "ground_state": {"method": "r²SCAN", "program": "dft", "energy_above_hull_meV_per_atom": 31, "magnetic_order": "none"}, "notes_on_the_results": {"notes": ["The plasma frequency is 4.79 eV in the ab plane and 2.49 along c, with a root mean square of 4.17. On their own k-mesh, these sums have 0.69 states per eV and atom at the Fermi level.", "The resistivity times λ is 10.6 × 10⁻¹⁶ Ω m² in the ab plane and 30.7 along c, with a harmonic mean of 13.6."]}, "run_times": {"this_property": ["r²SCAN single point with band energies, 2 runs (8 atoms, 405 k-points): 21 s (bands at 48 k-points) and 29 s (bands at 108 k-points) on 4 vCPUs (AMD EPYC).", "r²SCAN single point with band energies, 3 runs (8 atoms, 405 k-points): from 12 s (bands at 288 k-points) to 26 s (bands at 320 k-points) on 16 vCPUs (AMD EPYC), summing to 59 s.", "BoltzTraP2, band interpolation and Boltzmann transport, 3 runs (8 atoms, 5 bands): from 7 s (48 irreducible k-points) to 8 s (288 irreducible k-points) on 4 vCPUs (AMD EPYC), summing to 22 s.", "Together these used 21 vCPU-minutes."]}}